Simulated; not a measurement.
{"series": "Loss of X from PbX3 as a radical, in the gas", "what_changes": "the ligand X", "about": "These values are gathered from the members' own records, and the series may have further members that aren't given here. A pair of members is compared in the methods that have both. The methods disagree on it if two put it in opposite orders, each by more than any stated margin, and it's otherwise too close to tell if one is within that margin. Signs are counted likewise. A percentage is null where the mean size is within the margin. Agreement between methods doesn't show that they're right.", "quantities": [{"quantity": "the reaction's enthalpy at 298 K, in kJ/mol", "methods_and_checks": ["Single points, in Gaussian bases, on PBE0-D3(BJ) structures, with shared vibrational and spin–orbit terms. CCSD(T) is in a triple-zeta basis, with MP2's correction to quadruple zeta. A member may never have been made. The check that follows covers only the members that are marked as within it. On 36 measured main-group bond enthalpies (nearly all to H, halogens or alkyls, and none of them to Ga or In), ωB97M-V is off by a mean of 10 kJ/mol (3.1%), and passes the marks that were set beforehand."], "members": [{"member": "PbH3 (X = H)", "note": "It's within the check.", "ωB97M-V": 138.0, "PBE0-D3(BJ)": 134.9, "r²SCAN-D4": 145.1, "ωB97M(2)": 134.9, "CCSD(T)": 131.5}, {"member": "PbEt3 (X = Et)", "note": "It's within the check.", "ωB97M-V": 90.5, "PBE0-D3(BJ)": 90.3, "r²SCAN-D4": 84.8, "ωB97M(2)": 92.4, "CCSD(T)": 88.8}, {"member": "PbF3 (X = F)", "note": "It's within the check.", "ωB97M-V": 143.3, "PBE0-D3(BJ)": 145.7, "r²SCAN-D4": 169.2, "ωB97M(2)": 136.3, "CCSD(T)": 122.4}, {"member": "PbCl3 (X = Cl)", "note": "It's within the check.", "ωB97M-V": 105.1, "PBE0-D3(BJ)": 116.3, "r²SCAN-D4": 126.7, "ωB97M(2)": 97.7, "CCSD(T)": 90.3}, {"member": "PbBr3 (X = Br)", "note": "It's within the check.", "ωB97M-V": 71.5, "PBE0-D3(BJ)": 92.6, "r²SCAN-D4": 102.1, "ωB97M(2)": 73.6, "CCSD(T)": 69.6}, {"member": "PbI3 (X = I)", "note": "It's within the check.", "ωB97M-V": 46.3, "PBE0-D3(BJ)": 69.9, "r²SCAN-D4": 74.7, "ωB97M(2)": 52.0, "CCSD(T)": 50.1}, {"member": "Pb(NMe2)3 (X = NMe2, dimethylamido)", "note": "The DFT code warned of Pb(NMe2)3 in CCSD(T) (other roots, reference not lowest), so that method's value is less sure.", "ωB97M-V": 51.2, "PBE0-D3(BJ)": 63.9, "r²SCAN-D4": 75.6, "ωB97M(2)": 55.9, "CCSD(T)": 61.8}, {"member": "Pb(OH)3 (X = OH, hydroxo)", "ωB97M-V": 86.9, "PBE0-D3(BJ)": 93.3, "r²SCAN-D4": 107.4, "ωB97M(2)": 86.6, "CCSD(T)": 77.7}], "agreement": {"margin": 4.0, "all methods": {"on_each_member's_sign": {"agree": 8, "disagree": 0}, "on_each_pair's_order": {"agree": 22, "disagree": 4, "too_close_to_tell": 2}}, "PBE0-D3(BJ) against ωB97M-V": {"on_each_member's_sign": {"agree": 8, "disagree": 0}, "on_each_pair's_order": {"agree": 24, "disagree": 1, "too_close_to_tell": 3}, "mean_difference": 9.26, "mean_absolute_difference_as_percent_of_the_mean_size": 11.0, "mean_absolute_difference_in_changes_between_members_as_percent_of_their_mean_size": 27.0}, "r²SCAN-D4 against ωB97M-V": {"on_each_member's_sign": {"agree": 8, "disagree": 0}, "on_each_pair's_order": {"agree": 25, "disagree": 1, "too_close_to_tell": 2}, "mean_difference": 19.1, "mean_absolute_difference_as_percent_of_the_mean_size": 22.4, "mean_absolute_difference_in_changes_between_members_as_percent_of_their_mean_size": 31.2}, "ωB97M(2) against ωB97M-V": {"on_each_member's_sign": {"agree": 8, "disagree": 0}, "on_each_pair's_order": {"agree": 25, "disagree": 0, "too_close_to_tell": 3}, "mean_difference": -0.425, "mean_absolute_difference_as_percent_of_the_mean_size": 4.4, "mean_absolute_difference_in_changes_between_members_as_percent_of_their_mean_size": 13.8}, "CCSD(T) against ωB97M-V": {"on_each_member's_sign": {"agree": 8, "disagree": 0}, "on_each_pair's_order": {"agree": 25, "disagree": 1, "too_close_to_tell": 2}, "mean_difference": -5.08, "mean_absolute_difference_as_percent_of_the_mean_size": 9.5, "mean_absolute_difference_in_changes_between_members_as_percent_of_their_mean_size": 28.0}}}, {"quantity": "the length of the bond that breaks, in Å", "methods_and_checks": ["Relaxed in PBE0-D3(BJ), in the DFT code. On 33 measured gas-phase bond lengths, PBE0-D3(BJ) is off by a mean of 0.009 Å (0.5%), and passes the marks that were set beforehand."], "members": [{"member": "PbH3 (X = H)", "PBE0-D3(BJ)": 1.775}, {"member": "PbEt3 (X = Et)", "PBE0-D3(BJ)": 2.283}, {"member": "PbF3 (X = F)", "PBE0-D3(BJ)": 2.026}, {"member": "PbCl3 (X = Cl)", "PBE0-D3(BJ)": 2.444}, {"member": "PbBr3 (X = Br)", "PBE0-D3(BJ)": 2.597}, {"member": "PbI3 (X = I)", "PBE0-D3(BJ)": 2.811}, {"member": "Pb(NMe2)3 (X = NMe2, dimethylamido)", "PBE0-D3(BJ)": 2.288}, {"member": "Pb(OH)3 (X = OH, hydroxo)", "PBE0-D3(BJ)": 2.096}]}]}